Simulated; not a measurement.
{"formula": "YMgPd", "space_group": "P-62m", "property": "relaxed structure and formation energy", "method": {"name": "r²SCAN", "program": "dft", "known_error": "On alloys and other crystals with few anions or none in our tests, it missed measured formation enthalpies by 0.05 eV per atom and volumes by 1.5% on average."}, "notes": ["A learned potential took the relaxation's first steps, and DFT finished it. No distortion of lower symmetry was looked for, except any that an order of spins or orbitals brings, so the crystal may be unstable against one.", "The hull is built from a list of measured and predicted phases of these elements, in the same method. Most of those were relaxed by a learned potential and then loosely by DFT, which in a few left the potential's cell as it was.", "In our tests the cohesive energies of 22 transition metals missed by 0.4 eV per atom on average, and a compound carries its elements' errors in proportion.", "The states at the Fermi level are averaged over about 0.1 eV.", "A label such as Pd1 counts that element's sites, in the structure's order."], "caution": "Some of these results are doubtful; see the notes after them.", "values": {"formation_energy_eV_per_atom": -0.688, "energy_above_hull_meV_per_atom": 0, "cohesive_energy_eV_per_atom": 4.0, "band_gap_eV": 0.0, "states_at_fermi_level_per_eV_per_atom": 0.83, "unenhanced_sommerfeld_coefficient_mJ_per_K2_per_mol_of_atoms": 1.95, "density_g_per_cm3": 5.61, "volume_Å3_per_atom": 21.66, "magnetic_order": "none", "dimensions_of_bonding": 3, "is_polar": false, "nearest_neighbours_Å": {"Mg–Pd": 2.72, "Y–Pd": 3.03}, "neighbours": {"Y": "5 Pd (4 at 3.03 and 1 at 3.07 Å) and 6 Mg (2 at 3.27 and 4 at 3.36 Å)", "Mg": "4 Pd (2 at 2.72 and 2 at 2.88 Å), 2 Mg at 3.14 Å and 6 Y (2 at 3.27 and 4 at 3.36 Å)", "Pd1": "6 Mg at 2.72 Å and 3 Y at 3.07 Å", "Pd2": "3 Mg at 2.88 Å and 6 Y at 3.03 Å"}, "shortest_distances_of_other_pairs_Å": {"Y–Y": 3.89}, "lowest_mixture_of_other_formulas": [{"formula": "Y2Mg3Pd2", "space_group": "C2/m", "share_of_atoms": 0.583, "formation_energy_eV_per_atom": -0.593, "structure_is_from": "Alexandria"}, {"formula": "Y2MgPd2", "space_group": "P4/mbm", "share_of_atoms": 0.417, "formation_energy_eV_per_atom": -0.778, "structure_is_from": "the Materials Project"}], "energy_above_that_mixture_meV_per_atom": -18}, "structure": {"cell": {"a": 7.452, "c": 4.053}, "sites": [["Y", "3f", 0.4122, 0, 0], ["Mg", "3g", 0.7564, 0, 0.5], ["Pd", "1a", 0, 0, 0], ["Pd", "2d", "1/3", "2/3", 0.5]], "relaxed_in": "r²SCAN", "before_relaxation": {"source": "a calculated one from the Materials Project", "space_group": "P-62m", "cell": {"a": 7.412, "c": 4.093}, "sites": [["Y", "3f", 0.4118, 0, 0], ["Mg", "3g", 0.7571, 0, 0.5], ["Pd", "1a", 0, 0, 0], ["Pd", "2d", "1/3", "2/3", 0.5]]}}, "notes_on_the_results": {"notes": ["The formation energy is relative to hcp Y (ferromagnetic in r²SCAN, unlike the real metal; the moments lower it by about 40 meV per atom), hcp Mg and fcc Pd (ferromagnetic in r²SCAN, unlike the real metal; the moments lower it by about 10 meV per atom).", "Another structure of this formula, one built by analogy with a form of YPdZn, in space group Pnma, lies 1 meV per atom above the crystal, which counts as a tie, and has nearly the same volume.", "The relaxed crystal is itself among the listed phases, one from the Materials Project, and the Materials Project or the COD lists a sample in its space group.", "No lower state came from starting with parallel or opposed spins."]}, "run_times": {"relaxation_and_ground_state": ["r²SCAN single point, 14 runs: from 6 s (9 atoms, 250 k-points, light settings) to 1.9 min (18 atoms, 5×5×5 k-mesh, spin-polarised, light settings) on 4 vCPUs, summing to 9.3 min.", "r²SCAN single point (18 atoms, 180 k-points, spin-polarised, light settings): 17 s on one H100 GPU.", "r²SCAN single point, 5 runs (spin-polarised, light settings): from 14 s (18 atoms, 5×5×5 k-mesh) to 2.2 min (18 atoms, 180 k-points) on 16 vCPUs, summing to 4.4 min.", "r²SCAN relaxation (9 atoms, 225 k-points, 6 steps): 31 s on 4 vCPUs (AMD EPYC).", "r²SCAN relaxation (9 atoms, 588 k-points, 4 steps): 15 s on 16 vCPUs (AMD EPYC).", "r²SCAN single point with band energies (9 atoms, 270 k-points, bands at 120 k-points): 8 s on 16 vCPUs (AMD EPYC).", "Together these used 1.9 vCPU-hours and 17 s of an H100."]}}